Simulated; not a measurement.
{"formula": "La3Ni2Rh2As4", "space_group": "P-3m1", "property": "Bader charges", "method": {"name": "r²SCAN, with Bader's analysis of the density", "program": "our DFT code", "known_error": "In our tests on over 100 crystals, our DFT code's and VASP's mean charges of an element differed by 0.01 e in the median, and by about 0.3 e at most, in perchlorates, where our DFT code's match a calculation with all the electrons."}, "notes": ["Sites are numbered by element in the order of the structure's list, and are given only where an element's atoms differ by 0.05 e or more.", "A Bader charge is not an oxidation state: in a salt it's usually smaller, and in an alloy it also counts how the atoms share the space.", "Our own script averages the atoms' charges, and gives any maximum of the density on a bond between two like atoms of a non-metal or metalloid to those atoms.", "Electrons between the atoms, as in an electride, count as an atom's unless the density has a maximum there."], "structure": {"cell": {"a": 4.126, "c": 15.255}, "sites": [["La", "1a", 0, 0, 0], ["La", "2c", 0, 0, 0.2729], ["Ni", "2d", "1/3", "2/3", 0.1415], ["Rh", "2d", "1/3", "2/3", 0.5605], ["As", "2d", "1/3", "2/3", 0.4007], ["As", "2d", "1/3", "2/3", 0.8651]], "relaxed_in": "r²SCAN", "starting_structure": "a calculated one from the Alexandria database"}, "values": {"mean_charges_e": {"La": 1.55, "Ni": -0.4, "Rh": -0.31, "As": -0.81}, "charges_of_unlike_sites_e": {"As1": -0.47, "As2": -1.15}, "mean_basin_volumes_Å3": {"La": 21.5, "Ni": 16.3, "Rh": 20.0, "As": 21.9}}, "ground_state": {"method": "r²SCAN", "program": "our DFT code", "energy_above_hull_meV_per_atom": 59, "magnetic_order": "none"}, "run_times": {"this_property": ["Our DFT code, r²SCAN single point with Bader charges (11 atoms, 576 k-points): 48 s on 4 vCPUs (AMD EPYC)."]}}